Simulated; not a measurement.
{"material": "amorphous SiO₂/largely crystalline HfO₂ with an oxide layer of 50% Sc and 50% V", "family": "dipole layers between amorphous silica and largely crystalline hafnia", "design": {"dopant": "Sc", "codopant": "V", "share": 50}, "added_cations_1e14_per_cm2": {"Sc": 3.63, "V": 3.63}, "method": "Learned potentials made this structure. NEP89 quenched the two films, and PET-MAD relaxed them, and then, with every mass set to 25 u, melted the middle of the stack at 5000 K, held it at 3200 K for 4.5 ps, cooled it to 1400 K in 9 ps and then to 100 K, and relaxed it. r²SCAN at 500 eV (PAW, Γ point, dipole correction) then relaxed it for up to 12 steps, towards 0.12 eV/Å. Atoms tagged 0 stayed where the potentials put them, and those tagged 2 moved as one body. The undoped stacks' and crystalline oxides' values were calculated beforehand in the DFT code, with the same PAW files. A threshold shift is the vacuum step of a blank, which is the same stack with a layer of HfO₂, less this stack's.", "check_against_measurements": "This method missed its check: for six elements, differences between mean shifts were 0.32 V off, where 0.25 was allowed and predicting no change gives 0.44. That supports a large change's direction, and not its size. The other quantities are unchecked. Measured with Sc alone, in other stacks: −0.05 V for a whole film of its oxide, with fixed charge taken out (Adachi et al., ECS Transactions 11(4), 157, 2007). No measured shift was compared for V.", "limits": "There is no silicon channel, gate metal or fixed charge, and the layer was put at the interface by hand. The potentials have no explicit long-range electrostatics. PET-MAD's energies favour large dipoles more than r²SCAN's do, so it probably exaggerates differences between layers. The slab's free faces can set its gap. The melt's height is fixed by an assumed volume for each oxide, which the added thickness mostly repeats.", "note": "This is one small glass. Its step scatters from glass to glass by 0.6 to 1.2 V, depending on the layer, so only the mean of many is a prediction. A state's shares are as the DFT code divides it among the atoms, and another division would give other shares.", "zero_of_the_shifts": "The blank only adds HfO₂ to HfO₂, which should shift nothing, yet its vacuum step lies 0.26 ± 0.05 V from that of the stack with no layer, for an unknown cause. So the zero of these shifts is unsure by about that much, and those from the blank were mostly more negative than the measured ones. This layer's mean shift is negative from the blank and positive from the stack with no layer, so the calculation doesn't show which way it moves a threshold.", "threshold_shift_of_all_cells_V": {"mean": -0.174, "standard_error": 0.071, "cells": 126, "mean_from_the_stack_with_no_layer": 0.092}, "r2SCAN": {"vacuum_step_hafnia_less_silica_eV": -1.044, "slab_gap_eV": 1.779, "highest_filled_state_shares": {"O": 0.95, "Si": 0.0, "Hf": 0.05, "Sc": 0.0, "V": 0.0}, "lowest_empty_state_shares": {"O": 0.32, "Si": 0.0, "Hf": 0.03, "Sc": 0.0, "V": 0.65}, "threshold_shift_V": -0.378, "largest_force_left_eV_per_angstrom": 0.056, "dopants": {"Sc": {"effective_coordination_number": 4.76, "oxygen_bond_angstrom": 2.065, "share_of_its_oxygens_on_Si": 0.21, "share_of_its_oxygens_on_Hf": 0.63}, "V": {"effective_coordination_number": 3.8, "oxygen_bond_angstrom": 1.719, "share_of_its_oxygens_on_Si": 0.06, "share_of_its_oxygens_on_Hf": 0.69}}, "Si_O_Si_bridges": 45, "oxygens_on_one_Si": 6, "O_O_bonds": 0}, "structure_from_the_learned_potentials": {"cell_angstrom": [10.5, 10.5, 30.0], "elements": "O O Si O O O O O O Si Si O Si Si Si O O O Si O O O Si O O O Si Si O O Si O O O Si O Si O O Si O O O O O Si O Si O Si Si O O Si Si Si O O O O O Si O O O O Si Si O O O O Hf Hf O Hf O O Hf O Hf O O Hf Hf O Hf O Hf O O O O O O Hf O O O O O Hf O Hf O O Hf Hf O O Hf O O O O O O O O O Hf O O O O Hf O O Hf Hf Hf O O Hf O Hf Hf O O O O O Hf O Sc O V V O O O V O O V Sc O O O O O Sc O O O O Sc O", "tags": "100001000111110101000100000111101001000111011101100111001001000100101010111212121111222121222211111122111121212122212122121122121111222222221122111111111111111111111111", "positions_angstrom": [[5.406, 4.43, 10.488], [2.27, 1.735, 8.687], [4.449, 5.534, 6.489], [8.019, 7.15, 5.496], [8.524, 3.012, 6.721], [10.295, 5.25, 10.733], [5.318, 6.712, 5.748], [0.569, 9.319, 8.937], [6.514, 10.289, 7.987], [2.881, 0.777, 9.781], [2.491, 7.933, 12.092], [5.441, 10.49, 12.158], [9.662, 1.857, 12.776], [1.848, 0.39, 12.466], [6.81, 8.898, 8.804], [6.528, 4.976, 12.985], [5.598, 1.404, 6.124], [8.334, 9.036, 9.421], [6.651, 0.181, 6.389], [6.735, 7.722, 7.694], [9.37, 0.597, 8.14], [3.237, 1.249, 12.852], [8.494, 4.187, 7.834], [1.124, 5.967, 8.612], [9.398, 8.479, 7.187], [2.342, 7.92, 7.465], [1.857, 1.486, 7.099], [9.46, 3.845, 10.506], [4.201, 1.433, 10.416], [2.317, 6.686, 13.128], [5.397, 5.101, 14.186], [7.057, 4.287, 8.534], [4.072, 4.761, 13.279], [2.818, 5.676, 6.395], [5.484, 4.293, 8.879], [1.276, 5.617, 18.705], [4.62, 2.615, 6.622], [8.17, 0.663, 5.952], [8.886, 5.684, 7.417], [5.532, 8.868, 11.669], [1.998, 9.303, 12.798], [6.705, 8.521, 12.704], [1.88, 10.378, 6.867], [4.081, 8.146, 11.798], [10.032, 2.597, 11.351], [1.215, 5.933, 10.258], [4.791, 5.529, 8.084], [2.623, 5.141, 12.691], [5.327, 10.396, 15.007], [1.972, 9.331, 8.1], [1.638, 6.504, 7.146], [7.917, 3.933, 11.084], [0.423, 0.851, 13.021], [6.411, 3.972, 11.7], [9.27, 1.555, 6.817], [6.573, 7.714, 6.075], [1.585, 7.456, 10.795], [0.367, 1.914, 6.54], [4.869, 4.063, 5.889], [5.698, 2.574, 12.261], [4.868, 2.918, 8.223], [9.285, 6.987, 6.535], [3.149, 9.836, 9.092], [5.864, 8.727, 10.089], [9.59, 3.572, 8.862], [6.321, 9.27, 5.602], [4.623, 1.395, 11.969], [9.541, 9.507, 8.443], [1.745, 0.557, 10.88], [3.066, 2.214, 6.302], [2.377, 5.054, 11.063], [0.346, 6.641, 6.144], [6.296, 3.813, 17.306], [9.119, 2.311, 18.158], [10.323, 1.25, 17.018], [3.146, 0.707, 22.966], [6.616, 0.514, 20.832], [8.395, 9.799, 22.487], [8.371, 4.372, 20.392], [6.644, 7.394, 24.501], [2.458, 4.549, 17.395], [8.353, 3.528, 16.723], [3.667, 6.066, 17.707], [5.009, 9.574, 20.351], [10.145, 5.954, 22.977], [3.141, 4.58, 24.451], [8.399, 3.29, 24.074], [3.21, 8.71, 20.628], [4.897, 8.542, 24.072], [6.688, 8.52, 20.707], [1.397, 7.071, 22.685], [4.894, 1.825, 22.681], [4.896, 7.073, 22.683], [3.143, 9.831, 24.434], [0.634, 3.903, 16.192], [8.244, 9.917, 20.397], [8.206, 10.214, 15.506], [10.142, 0.178, 20.765], [4.843, 0.109, 18.579], [2.902, 5.702, 20.816], [10.144, 7.393, 24.5], [3.146, 5.954, 22.978], [3.21, 0.793, 20.696], [10.153, 6.838, 19.042], [9.67, 3.0, 13.952], [8.65, 8.216, 19.309], [6.644, 5.957, 22.975], [3.453, 1.626, 18.779], [10.149, 2.14, 24.494], [4.484, 3.261, 17.971], [8.396, 8.544, 24.072], [3.392, 1.0, 16.708], [8.4, 4.549, 22.495], [1.4, 1.824, 22.675], [1.391, 9.796, 22.487], [9.963, 3.219, 19.712], [6.648, 9.836, 24.444], [6.311, 5.856, 17.595], [4.901, 9.797, 22.488], [10.15, 4.583, 24.452], [1.545, 9.911, 20.348], [3.145, 2.137, 24.501], [6.779, 5.692, 20.814], [8.317, 0.362, 18.468], [4.891, 4.547, 22.495], [4.895, 3.29, 24.076], [1.072, 8.21, 19.427], [6.646, 4.583, 24.446], [4.998, 7.223, 16.802], [1.336, 0.184, 16.524], [6.91, 6.991, 19.367], [5.001, 7.78, 18.989], [8.394, 7.073, 22.683], [10.147, 0.705, 22.968], [6.645, 2.143, 24.497], [1.396, 8.54, 24.072], [6.645, 0.708, 22.969], [3.148, 7.391, 24.503], [10.145, 9.834, 24.443], [8.397, 1.824, 22.681], [2.13, 3.195, 18.925], [7.363, 3.159, 19.077], [1.398, 3.289, 24.073], [1.396, 4.545, 22.492], [7.076, 10.229, 13.661], [1.773, 6.274, 16.048], [4.675, 10.317, 16.555], [1.626, 3.21, 14.91], [1.837, 0.282, 18.525], [3.064, 3.653, 15.612], [1.612, 1.537, 15.03], [0.438, 7.189, 15.696], [5.202, 6.527, 14.958], [6.327, 9.029, 17.05], [7.418, 10.415, 16.95], [9.341, 4.405, 15.195], [9.975, 6.261, 14.605], [3.727, 8.898, 16.555], [8.486, 5.661, 18.891], [9.945, 7.058, 17.066], [5.872, 4.078, 15.359], [1.332, 4.413, 20.409], [10.139, 5.674, 20.841], [8.305, 0.996, 12.831], [1.602, 4.053, 13.36], [6.476, 1.295, 16.831], [2.966, 7.058, 19.474], [0.814, 8.956, 15.695]]}, "structure_after_r2SCAN": {"cell_angstrom": [10.5, 10.5, 30.0], "elements": "O O Si O O O O O O Si Si O Si Si Si O O O Si O O O Si O O O Si Si O O Si O O O Si O Si O O Si O O O O O Si O Si O Si Si O O Si Si Si O O O O O Si O O O O Si Si O O O O Hf Hf O Hf O O Hf O Hf O O Hf Hf O Hf O Hf O O O O O O Hf O O O O O Hf O Hf O O Hf Hf O O Hf O O O O O O O O O Hf O O O O Hf O O Hf Hf Hf O O Hf O Hf Hf O O O O O Hf O Sc O V V O O O V O O V Sc O O O O O Sc O O O O Sc O", "tags": "100001000111110101000100000111101001000111011101100111001001000100101010111212121111222121222211111122111121212122212122121122121111222222221122111111111111111111111111", "positions_angstrom": [[5.417, 4.377, 10.491], [2.27, 1.735, 8.687], [4.449, 5.534, 6.489], [8.019, 7.15, 5.496], [8.524, 3.012, 6.721], [10.324, 5.165, 10.756], [5.318, 6.712, 5.748], [0.569, 9.319, 8.937], [6.514, 10.289, 7.987], [2.894, 0.775, 9.776], [2.515, 7.827, 12.09], [5.45, 10.38, 12.129], [9.671, 1.71, 12.703], [1.884, 0.3, 12.454], [6.81, 8.898, 8.804], [6.548, 4.863, 12.972], [5.598, 1.404, 6.124], [8.331, 9.04, 9.419], [6.651, 0.181, 6.389], [6.735, 7.722, 7.694], [9.37, 0.597, 8.14], [3.277, 1.157, 12.845], [8.494, 4.187, 7.834], [1.124, 5.967, 8.612], [9.398, 8.479, 7.187], [2.342, 7.92, 7.465], [1.857, 1.486, 7.099], [9.476, 3.772, 10.505], [4.23, 1.392, 10.408], [2.346, 6.563, 13.109], [5.392, 4.936, 14.144], [7.057, 4.287, 8.534], [4.081, 4.607, 13.21], [2.818, 5.676, 6.395], [5.484, 4.293, 8.879], [1.25, 5.384, 18.616], [4.62, 2.615, 6.622], [8.17, 0.663, 5.952], [8.886, 5.684, 7.417], [5.529, 8.765, 11.64], [2.06, 9.216, 12.781], [6.706, 8.381, 12.651], [1.88, 10.378, 6.867], [4.096, 8.018, 11.764], [10.032, 2.481, 11.292], [1.22, 5.871, 10.252], [4.791, 5.529, 8.084], [2.635, 5.021, 12.641], [5.364, 10.189, 14.954], [1.972, 9.331, 8.1], [1.638, 6.504, 7.146], [7.935, 3.853, 11.068], [0.422, 0.704, 12.961], [6.432, 3.88, 11.677], [9.27, 1.555, 6.817], [6.573, 7.714, 6.075], [1.574, 7.383, 10.812], [0.367, 1.914, 6.54], [4.869, 4.063, 5.889], [5.748, 2.468, 12.233], [4.868, 2.918, 8.223], [9.285, 6.987, 6.535], [3.149, 9.836, 9.092], [5.847, 8.677, 10.058], [9.59, 3.572, 8.862], [6.321, 9.27, 5.602], [4.659, 1.301, 11.955], [9.541, 9.507, 8.443], [1.775, 0.53, 10.879], [3.066, 2.214, 6.302], [2.404, 4.98, 11.009], [0.346, 6.641, 6.144], [6.292, 3.616, 17.239], [9.1, 2.075, 18.062], [10.339, 1.021, 16.947], [3.122, 0.439, 22.875], [6.599, 0.262, 20.731], [8.371, 9.531, 22.396], [8.347, 4.126, 20.301], [6.62, 7.126, 24.409], [2.436, 4.34, 17.31], [8.351, 3.311, 16.633], [3.635, 5.861, 17.618], [4.984, 9.327, 20.265], [10.121, 5.687, 22.886], [3.117, 4.313, 24.36], [8.374, 3.022, 23.982], [3.178, 8.475, 20.544], [4.872, 8.274, 23.98], [6.66, 8.273, 20.636], [1.372, 6.803, 22.594], [4.87, 1.558, 22.589], [4.872, 6.805, 22.591], [3.119, 9.563, 24.343], [0.629, 3.7, 16.105], [8.226, 9.664, 20.316], [8.227, 9.964, 15.427], [10.121, -0.063, 20.682], [4.844, -0.102, 18.49], [2.873, 5.449, 20.719], [10.12, 7.125, 24.409], [3.121, 5.686, 22.886], [3.199, 0.555, 20.613], [10.12, 6.592, 18.956], [9.697, 2.839, 13.888], [8.631, 7.965, 19.25], [6.62, 5.689, 22.883], [3.46, 1.412, 18.718], [10.125, 1.873, 24.402], [4.502, 3.043, 17.902], [8.371, 8.277, 23.981], [3.417, 0.835, 16.618], [8.376, 4.281, 22.403], [1.375, 1.557, 22.584], [1.367, 9.529, 22.396], [9.946, 2.982, 19.606], [6.624, 9.569, 24.352], [6.278, 5.645, 17.526], [4.877, 9.53, 22.397], [10.126, 4.315, 24.36], [1.523, 9.675, 20.256], [3.121, 1.869, 24.409], [6.753, 5.43, 20.724], [8.316, 0.107, 18.373], [4.867, 4.279, 22.403], [4.871, 3.022, 23.984], [1.029, 7.97, 19.361], [6.622, 4.316, 24.354], [4.966, 7.03, 16.75], [1.354, -0.031, 16.444], [6.884, 6.748, 19.3], [4.973, 7.565, 18.919], [8.37, 6.806, 22.592], [10.123, 0.438, 22.876], [6.621, 1.876, 24.405], [1.372, 8.273, 23.98], [6.621, 0.44, 22.877], [3.124, 7.123, 24.412], [10.121, 9.567, 24.351], [8.373, 1.557, 22.589], [2.125, 2.967, 18.82], [7.35, 2.908, 18.987], [1.374, 3.022, 23.982], [1.372, 4.278, 22.401], [7.122, 10.065, 13.613], [1.745, 6.078, 15.978], [4.682, 10.142, 16.492], [1.619, 3.022, 14.818], [1.865, 0.039, 18.433], [3.058, 3.469, 15.523], [1.616, 1.343, 14.961], [0.413, 6.993, 15.618], [5.194, 6.357, 14.904], [6.346, 8.796, 16.997], [7.414, 10.178, 16.865], [9.334, 4.232, 15.131], [9.974, 6.072, 14.503], [3.733, 8.716, 16.499], [8.453, 5.415, 18.802], [9.908, 6.82, 16.979], [5.84, 3.886, 15.295], [1.307, 4.164, 20.318], [10.113, 5.42, 20.744], [8.313, 0.854, 12.751], [1.609, 3.927, 13.292], [6.49, 1.077, 16.747], [2.924, 6.83, 19.394], [0.796, 8.752, 15.618]]}, "run_times": ["melt and quench of 2 cells with the learned potential PET-MAD, 64 runs (168 atoms): 1,994 to 5,073 s each on 4 vCPUs (AMD EPYC, Intel Xeon).", "r²SCAN relaxation, 128 runs (168 atoms): 128 to 999 s each on 16 vCPUs (AMD EPYC, Intel Xeon).", "HSE06 single point, 4 runs (168 atoms): 721 to 1,553 s each on 16 vCPUs (AMD EPYC, Intel Xeon)."]}